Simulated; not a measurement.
{"what": "The passage of one Rh atom through monolayer 1T-PtSe₂ with no defect.", "series": ["Metals through monolayer 1T-PtSe₂ with no defect (the metal changes)", "Rh through openings in monolayer 1T-PtSe₂ (the opening changes)", "Rh through sheets with no defect (the sheet changes)"], "method": "Plane-wave PAW DFT in our DFT code, with a smooth cutoff about 570 eV, Gaussian smearing of 0.01 eV, a dipole correction and a search for lower electronic states at each minimum and top. Structures, and every value that names no other method, are from r²SCAN+rVV10 on Γ alone, at its own lattice constant. The values of HSE06+rVV10, rev-vdW-DF2, RPBE are single points at those structures, and not their own minima or saddles. HSE06's rVV10 has our DFT code's own fitted damping. RPBE has no dispersion. Each value under energies includes the change that r²SCAN+rVV10 gave on a Γ-centred 3×3 k-mesh. The periodic cell is neutral, with one guest, and the sheet free-standing, with no substrate, metal film or field. Energies are static, with no zero-point or thermal terms, and with collinear spin and no spin–orbit coupling.", "search": "The learned potential PET-MAD-S 1.6 proposed the structures: it dropped the atom on up to ten spots of each face (or of one, where they're alike) and put it at 16 random places in the sheet, all within 2.4 Å of the cell's middle, and relaxed 5 ways through, of which 3 had their minima relaxed in DFT. The minima and tops given here were then relaxed in r²SCAN+rVV10, with every atom free and the cell fixed, the tops by a climbing elastic band. The atom was also dropped on any of the usual sites that those lacked in r²SCAN+rVV10 itself. The path is the lowest over all those hops, which may be joined through copies by symmetry. Hops that looked far lower than the highest weren't climbed. No search was made for a path on which one of the sheet's atoms goes on in the guest's place, so a lower route may exist. Bands were split at their relaxed dips, which then count as stops.", "lab_check": "The barriers are unchecked, as we found no measured one for a metal's passage through a known opening. Against related measurements, mostly on supported sheets or bulk crystals, r²SCAN+rVV10 missed two of our marks. Taking a top under the free atom's energy plus 0.3 eV as passable, it gave 4 of 5 reported outcomes (3 of them inferred with DFT's help), but not the only one that was blocked, Au at bilayer silica. For K on graphene it gave a binding 46% (0.46 eV) stronger, and a height just over 7% lower, than those on graphite, against marks of 25% and 7%. It met our marks on 6 bond lengths in graphene's holes (1.2% off on average; 4 are EXAFS fits of N-doped carbon powders) and on adatoms' sites and magnetism (5 of 6 right, but not Co's site).", "known_errors": "The search can miss a lower path or minimum. A second one, with other random starts and twice the effort, moved 5 of 58 random cases' barriers by over 0.1 eV: one down by 0.4 eV (53%), and four up by 8 to 14%. Another learned potential led DFT to a barrier over 0.1 eV lower in 2 of 27 (by 4 to 5%), and to such a deeper minimum in 1 of 28 (by 7% of its binding). Cells about twice as large moved 10 barriers by 0.05 eV on average (1.5% of their mean, but 45% of the smallest), and their binding energies by up to 7%, though the cases that depend most on the k-mesh weren't among them. In 4 cases VASP, on the same structures, differed by up to 0.02 eV in the barrier (at most 8%) and up to 0.13 eV in the binding energy (29% of that one).", "definitions": "A minimum counts if the guest has pulled none of the sheet's atoms from its place, or else only where no other was found. A landing is the lowest such one that an atom dropped from that side relaxed into, which can lie within the sheet, or at which the proposed paths stopped at over 1.8 Å from the middle on that side, if the way from there has the same top. A barrier is the path's top over that landing, so it leaves out the energy to get away again afterwards. The binding energy is the free atom's and the empty sheet's, less that of the deepest minimum that counts, which needn't lie on the path. A height is over the sheet's middle plane, as that lies about the atom. The solid metal is fcc Rh. A stop at which one of the sheet's atoms has crossed to the other face is no landing.", "doubts": ["Some of these results are doubtful; see the notes after them."], "empty_sheet": {"cell": "Pt16Se32", "unstrained_lattice_constant_A": 3.684, "faces_are_alike": true, "widest_straight_channel_radius_to_the_nuclei_A": 1.22, "cell_moment_muB": {"r²SCAN+rVV10": 0.0, "HSE06+rVV10": 0.0, "rev-vdW-DF2": 0.0, "RPBE": 0.0}, "highest_filled_and_lowest_empty_level_from_the_upper_vacuum_eV": {"r²SCAN+rVV10": [-5.87, -4.3], "HSE06+rVV10": [-6.06, -4.14]}}, "free_atom_moment_muB": {"r²SCAN+rVV10": 3.0, "HSE06+rVV10": 3.0, "rev-vdW-DF2": 3.0, "RPBE": 3.0}, "outcome": "A trap lies on the path, out of which the atom has to climb about 1.4 eV in r²SCAN+rVV10, more than the barrier from above. In its deepest minimum the guest has taken the site of one Pt, which it has pushed 2.0 Å away. That minimum still counts, as that atom keeps at least half of its bonds.", "energies": {"barrier_from_above_eV": {"r²SCAN+rVV10": 1.39, "HSE06+rVV10": 1.55, "rev-vdW-DF2": 1.1, "RPBE": 1.29}, "binding_energy_eV": {"r²SCAN+rVV10": 3.16, "HSE06+rVV10": 2.44, "rev-vdW-DF2": 3.73, "RPBE": 2.81}, "top_over_the_free_atom_eV": {"r²SCAN+rVV10": -1.58, "HSE06+rVV10": -0.9, "rev-vdW-DF2": -2.29, "RPBE": -1.19}, "top_over_the_deepest_minimum_eV": {"r²SCAN+rVV10": 1.58, "HSE06+rVV10": 1.54, "rev-vdW-DF2": 1.44, "RPBE": 1.62}, "deepest_minimum_over_the_solid_metal_eV": {"r²SCAN+rVV10": 2.63}, "top_over_the_solid_metal_eV": {"r²SCAN+rVV10": 4.21}}, "agreement": {"barrier_from_above": "The 4 functionals span 0.45 eV (32% of r²SCAN+rVV10's value), and agree on the sign.", "binding_energy": "The 4 functionals span 1.29 eV (41% of r²SCAN+rVV10's value), and agree on the sign.", "top_over_the_free_atom": "The 4 functionals span 1.39 eV (88% of r²SCAN+rVV10's value), and agree on the sign."}, "landing_from_above": {"height_A": 2.32, "nearest_neighbours_A": {"Se": [2.3, 2.53, 2.53], "Pt": [2.58]}, "guest_hirshfeld_moment_muB": 0.69, "guest_bader_charge_e": 0.18, "sheet_bonds_opened": ["Pt–Se from 2.51 to 3.43 Å"], "largest_move_of_a_sheet_atom_A": 0.66, "cell_moment_muB": {"r²SCAN+rVV10": 1.0, "HSE06+rVV10": 1.0, "rev-vdW-DF2": 1.0, "RPBE": 1.0}, "highest_filled_and_lowest_empty_level_from_the_upper_vacuum_eV": {"r²SCAN+rVV10": [-5.08, -4.74], "HSE06+rVV10": [-5.3, -4.42]}}, "deepest_minimum": {"height_A": 0.46, "nearest_neighbours_A": {"Se": [2.35, 2.4, 2.44, 2.6], "Pt": [2.54]}, "guest_hirshfeld_moment_muB": 0.05, "guest_bader_charge_e": 0.33, "sheet_bonds_opened": ["Pt–Se from 2.51 to 4.61 Å", "Pt–Se from 2.51 to 3.58 Å", "Pt–Se from 2.51 to 3.85 Å"], "largest_move_of_a_sheet_atom_A": 1.98, "cell_moment_muB": {"r²SCAN+rVV10": 1.0, "HSE06+rVV10": 1.0, "rev-vdW-DF2": 1.0, "RPBE": 1.0}, "highest_filled_and_lowest_empty_level_from_the_upper_vacuum_eV": {"r²SCAN+rVV10": [-5.32, -4.94], "HSE06+rVV10": [-5.58, -4.79]}}, "top_of_the_path": {"height_A": 0.47, "nearest_neighbours_A": {"Se": [2.31, 2.51, 2.51, 2.52, 2.58], "Pt": [2.59, 2.9, 2.93]}, "guest_hirshfeld_moment_muB": 0.4, "guest_bader_charge_e": 0.29, "sheet_bonds_opened": ["Pt–Se from 2.51 to 4.82 Å", "Pt–Se from 2.51 to 3.08 Å", "Pt–Se from 2.51 to 3.50 Å", "Pt–Se from 2.51 to 3.60 Å"], "sheet_bonds_made": ["Pt–Pt from 3.68 to 2.79 Å", "Pt–Pt from 3.68 to 2.60 Å"], "largest_move_of_a_sheet_atom_A": 1.44, "cell_moment_muB": {"r²SCAN+rVV10": 1.0, "HSE06+rVV10": 1.0, "rev-vdW-DF2": 1.0, "RPBE": 1.0}, "highest_filled_and_lowest_empty_level_from_the_upper_vacuum_eV": {"r²SCAN+rVV10": [-5.24, -4.87], "HSE06+rVV10": [-5.49, -4.79]}, "energy_of_bending_the_sheet_alone_eV": 5.51}, "path": {"about": "From above to below, in r²SCAN+rVV10, without the finer mesh. Energies count from the landing from above, and the images' include the smearing's entropy.", "steps": [{"minimum_eV": 0.0, "height_A": 2.32, "nearest_neighbours_A": {"Se": [2.3, 2.53, 2.53], "Pt": [2.58]}}, {"hop": "climbed", "top_eV": 0.28, "images_height_A": [2.31, 1.98, 1.57, 0.46, 0.46], "images_eV": [0.0, 0.28, 0.0, -0.4, -0.4], "images_cell_moment_muB": [1.0, 1.0, 1.0, 1.0, 1.0]}, {"minimum_eV": -0.4, "height_A": 0.46, "nearest_neighbours_A": {"Se": [2.35, 2.4, 2.44, 2.6], "Pt": [2.54]}}, {"hop": "climbed", "top_eV": 0.98, "images_height_A": [0.46, 0.38, 0.61, 0.61, 0.47, 0.26, 0.01, -0.19, -0.46], "images_eV": [-0.4, -0.27, 0.26, 0.43, 0.98, 0.35, 0.17, -0.39, -0.4], "images_cell_moment_muB": [1.0, 1.0, 1.0, 1.0, 1.0, 1.0, 1.0, 1.0, 1.0]}, {"minimum_eV": -0.4, "height_A": -0.46, "nearest_neighbours_A": {"Se": [2.35, 2.4, 2.44, 2.6], "Pt": [2.54]}}, {"hop": "a copy of another by symmetry", "top_eV": 0.28, "images_height_A": [-0.46, -0.46, -1.57, -1.98, -2.31], "images_eV": [-0.4, -0.4, 0.0, 0.28, 0.0], "images_cell_moment_muB": [1.0, 1.0, 1.0, 1.0, 1.0]}, {"minimum_eV": 0.0, "height_A": -2.32, "nearest_neighbours_A": {"Se": [2.3, 2.53, 2.53], "Pt": [2.58]}}], "higher_paths_tops_eV": [1.53]}, "structures": {"about": "Cartesian positions in Å, from r²SCAN+rVV10, of the guest and of 24 of the sheet's atoms about its way.", "cell": [[14.737, 0.0, 0.0], [-7.368, 12.763, 0.0], [0.0, 0.0, 17.0]], "empty": ["Pt -0.92 1.60 0.00", "Se 0.92 0.53 1.33", "Se -0.92 -0.53 -1.33", "Pt -2.76 4.79 0.00", "Se -0.92 3.72 1.33", "Se -2.76 2.66 -1.33", "Pt 0.92 -1.60 0.00", "Se 2.76 -2.66 1.33", "Se 0.92 -3.72 -1.33", "Pt 2.76 1.60 0.00", "Se 4.61 0.53 1.33", "Se 2.76 -0.53 -1.32", "Pt 0.92 4.79 0.00", "Se 2.76 3.72 1.33", "Se 0.92 2.66 -1.33", "Se -0.92 5.85 -1.33", "Pt 4.61 -1.60 0.00", "Se 4.61 2.66 -1.33", "Pt -4.61 1.60 0.00", "Se -2.76 0.53 1.33", "Se -4.61 -0.53 -1.33", "Pt -2.76 -1.60 0.00", "Se -0.92 -2.66 1.33", "Se -2.76 -3.72 -1.33"], "landing_from_above": ["Rh -0.60 1.33 2.32", "Pt -1.10 1.68 -0.19", "Se 1.39 0.33 1.74", "Se -0.88 -0.54 -1.27", "Pt -2.80 4.77 -0.06", "Se -0.92 3.64 1.34", "Se -2.90 2.74 -1.54", "Pt 0.94 -1.58 0.10", "Se 2.81 -2.71 1.37", "Se 0.91 -3.69 -1.31", "Pt 2.80 1.58 0.08", "Se 4.70 0.53 1.35", "Se 2.76 -0.53 -1.25", "Pt 0.93 4.75 0.05", "Se 2.78 3.72 1.38", "Se 0.95 2.61 -1.26", "Se -0.90 5.82 -1.31", "Pt 4.62 -1.61 0.02", "Se 4.55 2.67 -1.34", "Pt -4.66 1.62 -0.12", "Se -2.79 0.62 1.26", "Se -4.60 -0.55 -1.36", "Pt -2.76 -1.58 0.03", "Se -0.93 -2.64 1.38", "Se -2.77 -3.70 -1.29"], "deepest_minimum": ["Rh -0.55 1.36 0.47", "Pt -1.08 2.05 -1.92", "Se 1.15 0.39 1.76", "Se -0.88 -0.46 -1.35", "Pt -2.78 4.71 -0.09", "Se -0.91 3.64 1.29", "Se -3.28 2.86 -1.78", "Pt 0.95 -1.56 0.19", "Se 2.79 -2.71 1.45", "Se 0.92 -3.68 -1.23", "Pt 2.73 1.55 0.16", "Se 4.61 0.49 1.48", "Se 2.77 -0.55 -1.17", "Pt 0.92 4.73 -0.02", "Se 2.73 3.73 1.40", "Se 1.23 2.73 -1.56", "Se -0.91 5.80 -1.36", "Pt 4.62 -1.63 0.12", "Se 4.59 2.60 -1.20", "Pt -4.61 1.60 -0.06", "Se -2.68 0.62 1.27", "Se -4.61 -0.55 -1.33", "Pt -2.75 -1.54 0.02", "Se -0.95 -2.63 1.40", "Se -2.76 -3.70 -1.27"], "top_of_the_path": ["Rh 0.00 1.13 0.65", "Pt -2.27 2.07 -0.16", "Se 1.58 0.19 2.04", "Se -0.79 -0.47 -1.11", "Pt -2.86 4.80 -0.24", "Se -0.86 3.48 1.27", "Se -3.34 2.96 -2.08", "Pt 1.03 -1.58 0.26", "Se 2.93 -2.80 1.45", "Se 0.93 -3.61 -1.25", "Pt 2.85 1.50 0.29", "Se 4.82 0.45 1.47", "Se 2.84 -0.56 -1.11", "Pt 0.93 4.70 0.02", "Se 2.79 3.74 1.45", "Se 1.04 2.51 -1.18", "Se -0.86 5.78 -1.38", "Pt 4.71 -1.66 0.09", "Se 4.49 2.63 -1.26", "Pt -4.84 1.73 -0.47", "Se -2.21 0.43 1.62", "Se -4.50 -0.57 -1.36", "Pt -2.66 -1.55 0.13", "Se -0.86 -2.70 1.47", "Se -2.77 -3.64 -1.27"]}, "notes_on_the_results": {"doubts": ["The finer k-mesh moved r²SCAN+rVV10's binding energy from 3.41 to 3.16 eV, so it probably depends on the cell's size too.", "The finer k-mesh moved r²SCAN+rVV10's barrier from 0.98 to 1.39 eV, so it probably depends on the cell's size too."]}, "run_times": ["relaxation with r²SCAN+rVV10 in our DFT code (3 atoms): 9 s on 8 vCPUs (AMD EPYC).", "starting structures, relaxed by the learned potential PET-MAD-S 1.6 (48 atoms): 30 s on 4 vCPUs (AMD EPYC).", "r²SCAN+rVV10 relaxations in our DFT code, with searches for lower electronic states, 17 runs (48 to 49 atoms): 60 to 529 s each on 16 vCPUs (AMD EPYC).", "a search for resting places and paths, by the learned potential PET-MAD-S 1.6 (49 atoms): 552 s on 8 vCPUs (AMD EPYC).", "r²SCAN+rVV10 climbing elastic band in our DFT code, with a search for lower electronic states at its top, 8 runs (49 atoms): 748 to 1,793 s each on 16 vCPUs (AMD EPYC).", "single points in our DFT code, with searches for lower electronic states, by r²SCAN+rVV10, rev-vdW-DF2, RPBE, 5 runs (1 to 49 atoms): 63 to 995 s each on 16 vCPUs (AMD EPYC, Intel Xeon Platinum 8488C).", "HSE06+rVV10 single point in our DFT code, started from r²SCAN+rVV10's, with searches for lower electronic states, 2 runs (48 to 49 atoms): 31 to 35 s each on one H100.", "HSE06+rVV10 single point in our DFT code, started from r²SCAN+rVV10's, with searches for lower electronic states, 3 runs (1 to 49 atoms): 21 to 38 s each on one H200.", "single points in our DFT code, with searches for lower electronic states, by r²SCAN+rVV10 (48 atoms): 204 s on 16 vCPUs (AMD EPYC).", "r²SCAN+rVV10 relaxation of the solid metal in our DFT code (1 atoms): 12 s on 8 vCPUs (AMD EPYC)."]}